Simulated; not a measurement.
{"formula": "TaNiP", "space_group": "Pnma", "property": "Seebeck coefficient against doping and temperature", "of": {"carriers": "holes"}, "method": {"name": "Boltzmann equation at a constant relaxation time, on HSE06's bands with spin–orbit coupling, as our own script fitted them to its levels and r²SCAN's", "program": "The DFT code and BoltzTraP2 26.3.1", "known_error": "In our tests on five undoped semimetals at 300 K, it had the wrong sign in two, and missed the measured coefficients by 8 to 79 μV/K, while it gave another, Fe₂VAl, a false gap of about 1 eV. In later tests with the DFT code on ScAs and WSi₂, whose bands overlap by over 1 eV, it had the right signs, and missed their small coefficients by up to 7 μV/K. Our only test on a doped crystal whose bands overlap by over 0.1 eV in r²SCAN was Cu₃SbSe₄, which is really a semiconductor, and there it missed measured coefficients by up to 370 μV/K."}, "notes": ["BoltzTraP2 interpolated the bands from 832 k-points that symmetry leaves distinct, and misses further points near the edges by about 11 meV.", "Each mass is that of one parabolic band with as many holes and the same conductivity or Seebeck coefficient. Those are of the holes alone, and count the undoped crystal's own among them.", "The values without an axis are for grains of all orientations side by side.", "While one sign of carrier conducts, the coefficient depends on how the relaxation time changes with energy, and not on its length. The second set of values has scattering in proportion to the density of states, which in doped crystals missed measurements by more, nearly always falling short, and sometimes had the wrong sign. Among undoped semimetals it had the measured sign in CoSi, NbP, NbAs, TaAs and ScAs, but on r²SCAN's bands not in Fe₂VAl.", "Doping only moves the Fermi level in the static crystal's bands, which is crude at 10²¹ per cm³. Phonon drag and polarons are left out, and whether the crystal can be so doped or so heated isn't calculated."], "caution": "Some of these results are doubtful; see the notes after them.", "values": {"net_doping_per_cm3": [1e+18, 1e+19, 1e+20, 1e+21], "seebeck_coefficient_microvolt_per_K": {"300 K": [31, 32, 46, 51], "600 K": [18, 19, 37, 80], "900 K": [4, 5, 17, 78]}, "seebeck_coefficient_with_scattering_by_density_of_states_microvolt_per_K": {"300 K": [-45, -44, -34, 7], "600 K": [-40, -40, -41, -11], "900 K": [-32, -32, -33, -27]}, "seebeck_coefficient_by_axis_microvolt_per_K": {"a": {"300 K": [4, 5, 21, 57], "600 K": [-6, -4, 13, 82], "900 K": [-12, -10, 1, 75]}, "b": {"300 K": [14, 15, 29, 46], "600 K": [-6, -5, 12, 69], "900 K": [-19, -18, -8, 60]}, "c": {"300 K": [79, 80, 83, 49], "600 K": [70, 72, 87, 85], "900 K": [46, 47, 59, 95]}}, "conductivity_over_relaxation_time_1e18_per_ohm_m_s": {"300 K": [39, 39, 43, 98], "600 K": [52, 52, 54, 94], "900 K": [70, 70, 71, 95]}, "conductivity_over_relaxation_time_by_axis_1e18_per_ohm_m_s": {"a": {"300 K": [42, 42, 43, 88], "600 K": [57, 57, 57, 89], "900 K": [77, 77, 76, 94]}, "b": {"300 K": [38, 38, 40, 79], "600 K": [51, 51, 51, 77], "900 K": [68, 68, 67, 80]}, "c": {"300 K": [36, 37, 46, 130], "600 K": [48, 49, 54, 120], "900 K": [67, 67, 69, 110]}}, "undoped_seebeck_coefficient_microvolt_per_K": {"300 K": 30, "600 K": 17, "900 K": 4}, "undoped_seebeck_coefficient_with_scattering_by_density_of_states_microvolt_per_K": {"300 K": -45, "600 K": -40, "900 K": -32}, "undoped_seebeck_coefficient_by_axis_microvolt_per_K": {"a": {"300 K": 3, "600 K": -6, "900 K": -12}, "b": {"300 K": 14, "600 K": -7, "900 K": -19}, "c": {"300 K": 79, "600 K": 70, "900 K": 46}}, "undoped_conductivity_over_relaxation_time_1e18_per_ohm_m_s": {"300 K": 39, "600 K": 52, "900 K": 70}, "undoped_conductivity_over_relaxation_time_by_axis_1e18_per_ohm_m_s": {"a": {"300 K": 42, "600 K": 57, "900 K": 77}, "b": {"300 K": 38, "600 K": 51, "900 K": 68}, "c": {"300 K": 36, "600 K": 48, "900 K": 67}}, "undoped_carriers_of_each_sign_per_cm3": {"300 K": 1.3e+20, "600 K": 2.1e+20, "900 K": 3.6e+20}, "fermi_level_below_the_valence_band_top_eV": {"300 K": [0.05, 0.05, 0.07, 0.17], "600 K": [0.03, 0.03, 0.05, 0.16], "900 K": [0.01, 0.01, 0.03, 0.13]}, "conductivity_mass_in_electron_masses": {"300 K": [0.24, 0.24, 0.25, 0.31], "600 K": [0.29, 0.29, 0.29, 0.35], "900 K": [0.36, 0.36, 0.36, 0.41]}, "seebeck_mass_in_electron_masses": {"300 K": [1.9, 1.9, 1.9, 2.1], "600 K": [2.0, 2.0, 2.0, 2.1], "900 K": [2.0, 2.0, 2.0, 2.0]}, "highest_power_factor_over_relaxation_time_1e10_W_per_m_K2_s": {"300 K": 25, "600 K": 60, "900 K": 58}, "doping_at_that_power_factor_per_cm3": {"300 K": 1e+21, "600 K": 1e+21, "900 K": 1e+21}, "seebeck_coefficient_at_that_power_factor_microvolt_per_K": {"300 K": 51, "600 K": 80, "900 K": 78}, "overlap_of_these_bands_eV": 0.22}, "structure": {"cell": {"a": 6.085, "b": 3.559, "c": 7.059}, "sites": [["Ta", "4c", 0.021, 0.25, 0.1656], ["Ni", "4c", 0.1512, 0.25, 0.5698], ["P", "4c", 0.2841, 0.25, 0.8777]], "relaxed_in": "r²SCAN", "starting_structure": "a calculated one from the Materials Project"}, "ground_state": {"method": "r²SCAN", "program": "dft", "energy_above_hull_meV_per_atom": 0, "magnetic_order": "none"}, "notes_on_the_results": {"notes": ["The bands are r²SCAN's, corrected by a fit to HSE06's own levels at 66 k-points. Near the edges the fit misses a point that is left out of it by about 24 meV, on average.", "The bands have an overlap of 0.22 eV, against an overlap of 0.27 eV in r²SCAN with spin–orbit coupling. A narrow gap or an overlap can change much with the method, and these results with it. HSE06 was made self-consistent on a thin k-mesh, which can widen a narrow gap by about 0.05 eV.", "Within 0.3 eV of their top, the valence bands have maxima at a point near k = (0, 0.2, 0.5) (2 valleys), at a point near k = (0.08, 0, 0.27) (2 valleys, 0.01 eV lower), at a point near k = (0, 0.22, 0.5) (2 valleys, 0.02 eV lower), at a point near k = (0.25, 0.31, 0) (4 valleys, 0.04 eV lower) and further off at other points. Here k is in the reciprocal axes of the conventional cell. Near the valence band's top the fit misses one of HSE06's own levels by 26 meV, so a valley there may be only the fit's, and the holes' masses and coefficients may be well off. Valleys with a barrier of under 15 meV between them count as one.", "If the real crystal has a gap, even HSE06 may leave it too narrow or closed, since the structure was relaxed without one, which can move the bonds that set it.", "The undoped crystal's own electrons and holes change the coefficient by 10 μV/K or more up to 10²¹ per cm³ at 300 K, up to 10²¹ at 600 K and up to 10²¹ at 900 K, and the second set's often at heavier doping and lower temperature too. Those values hang on the overlap, and on giving electrons and holes the same relaxation time.", "The undoped values hang on the overlap, and the coefficient above all on the assumption that electrons and holes have the same relaxation time. At 300, 600 and 900 K the two sets disagree even in its sign, so the bands alone don't settle it.", "The highest power factor is sought among the dopings of 10¹⁷ to 10²¹ per cm³ that give the coefficient the carriers' own sign, and leave the Fermi level within 0.5 eV of the overlap. At 600 and 900 K it is still rising at one of those limits. At 300, 600 and 900 K its coefficient is under 100 μV/K in size, so the carriers' own conduction of heat would leave a poor thermoelectric."]}, "run_times": {"this_property": ["r²SCAN+SOC single point with band energies, 14 runs (12 atoms, 320 k-points): from 22 s (bands at 12 k-points) to 49 s (bands at 86 k-points) on 16 vCPUs (AMD EPYC), summing to 8.7 min.", "Gaussian-process model of a hybrid's correction to the bands, 5 runs: 2 to 3 s each on 4 vCPUs (Intel Xeon), summing to 12 s.", "HSE06+SOC single point with band energies, 5 runs (12 atoms, 45 k-points, light settings): from 2.2 min (bands at 9 k-points) to 2.5 min (bands at 12 k-points) on 16 vCPUs (AMD EPYC), summing to 12 min.", "BoltzTraP2, band interpolation and Boltzmann transport (12 atoms, 9 bands, 832 irreducible k-points): 32 s on 4 vCPUs (Intel Xeon).", "BoltzTraP2, band interpolation and search for valleys (12 atoms, 9 bands, 832 irreducible k-points): 28 s on 4 vCPUs (Intel Xeon).", "Together these used 5.6 vCPU-hours."]}}